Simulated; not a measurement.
{"formula": "Ni2PdTiO6", "space_group": "R3", "property": "band gap and magnetic moments under pressure", "method": {"name": "r²SCAN+U (U = 2.4 eV on Ni and 1.4 eV on Ti), from cells of slightly less and more volume with the shape and atoms relaxed, at 0 K", "program": "dft", "known_error": "In our tests of r²SCAN on nine mostly stiff crystals without moments, the gap's dE/d ln V was on average 1.0 eV from the measured one and its dE/dP 7 meV per GPa, though a soft crystal's error per GPa can be many times that, and those tests say nothing of a magnet's slopes."}, "notes": ["The remaining notes are on the crystal's structure and ground state.", "In our tests on oxides of divalent Mn or Ni, the gap in r²SCAN with a U was mostly too narrow, by up to 1.8 eV.", "r²SCAN+U can choose the wrong magnetic order, or give one to a crystal that really has none."], "caution": "Some of these results are doubtful; see the notes after them.", "structure": {"cell": {"a": 5.054, "c": 13.764}, "sites": [["Ni", "3a", 0, 0, 0], ["Ni", "3a", 0, 0, 0.4931], ["Pd", "3a", 0, 0, 0.6936], ["Ti", "3a", 0, 0, 0.2019], ["O", "9b", 0.0315, 0.6852, 0.2658], ["O", "9b", 0.037, 0.3549, 0.7672]], "relaxed_in": "r²SCAN+U (U = 2.4 eV on Ni and 1.4 eV on Ti)", "starting_structure": "a calculated one from the Alexandria database"}, "values": {"gap_slope_with_pressure_meV_per_GPa": 0.0, "gap_slope_with_log_volume_eV": 0.01, "least_direct_gap_slope_with_log_volume_eV": -0.94, "log_moment_slope_with_log_volume": 0.1, "hydrostatic_bulk_modulus_GPa": 211}, "ground_state": {"method": "r²SCAN+U", "program": "dft", "energy_above_hull_meV_per_atom": 53, "band_gap_eV": 1.17, "magnetic_order": "ferrimagnetic"}, "notes_on_the_results": {"notes": ["With 2% less and more volume (steps of 0.02 in ln V), and the shape and atoms relaxed, in the same magnetic order, the pressure changes by +4.42 and −4.00 GPa, which is a bulk modulus of 211 GPa. Each 1% of volume changes a by 0.31% and c by 0.38%.", "The r²SCAN+U gap changes by +1 meV when squeezed and by +1 meV when stretched, so dE/d ln V is 0.01 eV and dE/dP is 0.0 meV per GPa. The two sides differ, so that slope is rough.", "The least direct gap changes by +19 meV when squeezed and by −18 meV when stretched, so its dE/d ln V is −0.94 eV and its dE/dP is 4.5 meV per GPa.", "The integral of the spin density's size, which is 0.39 μB per atom, changes by −0.21% when squeezed and by +0.20% when stretched, so d ln m/d ln V is 0.10.", "A slope of under 1 eV in the volume is within the method's error, so even its sign is unsure.", "The remaining notes are on the crystal's structure and ground state.", "Its opposed Ni moments are equal, as in an antiferromagnet, and it counts as ferrimagnetic only because no symmetry relates their sites."]}, "run_times": {"this_property": ["r²SCAN+U relaxation in a fixed cell, 5 runs (10 atoms, 432 k-points, spin-polarised): from 19 s (4 steps) to 32 s (5 steps) on 16 vCPUs (AMD EPYC), summing to 2.2 min.", "r²SCAN+U single point with band energies, 3 runs (10 atoms, 432 k-points, spin-polarised): from 11 s (bands at 45 k-points) to 16 s (bands at 46 k-points) on 16 vCPUs (AMD EPYC), summing to 40 s.", "Together these used 45 vCPU-minutes."]}}